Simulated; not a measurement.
{"series": "A radical takes an atom from the surface (the surface: Ge(110), with one H on each top Ge atom; the site: 1; the bond: to H; the atom's end groups: H; the atom's bonds to the solid: 3)", "what_changes": "the etchant", "about": "These values are gathered from the members' own records, and the series may have further members that aren't given here. A pair of members is compared in the methods that have both. The methods disagree on it if two put it in opposite orders, each by more than any stated margin, and it's otherwise too close to tell if one is within that margin. Signs are counted likewise. A percentage is null where the mean size is within the margin. Agreement between methods doesn't show that they're right.", "quantities": [{"quantity": "the largest rise on the whole way from the reactants to the products, any desorption included, in eV", "methods_and_checks": [{"for": ["Br", "I"], "about": "Plane-wave PAW DFT on slabs in VASP 6.6.1, with no zero-point terms. A learned potential proposed the structures, r²SCAN+rVV10 converged them, and any other method is a single point on those. For five abstractions of H from silanes and germane by H or Br atoms in the gas, whose measured activation energies are 0.03 to 0.22 eV, r²SCAN+rVV10 and HSE06-D3(BJ) gave no barrier, and CCSD(T) on r²SCAN+rVV10's paths was 67% too low, so all missed our mark. These checks, and any counts of repeated searches, are from calculations in our DFT code, another code. The quickest 26 of 28 steps that were searched afresh in both codes had the same sort of outcome, though in one a search found only a part of the path. Their r²SCAN+rVV10 barriers and other energies differed by a mean 0.018 eV (under 2%), and by at most 0.05 eV but for two reaction energies (0.13 and 0.28 eV), whose searches probably found different products. The other 2 weren't compared. RPBE has no dispersion term, so can put a state that dispersion binds, as it does a large adsorbed molecule, far too high. The methods' agreement is therefore also counted without it."}, {"for": ["CF₃", "NF₂"], "about": "Plane-wave PAW DFT on slabs in VASP 6.6.1, with no zero-point terms. A learned potential proposed the structures, r²SCAN+rVV10 converged them, and any other method is a single point on those. For five abstractions of H from silanes and germane by H or Br atoms in the gas, whose measured activation energies are 0.03 to 0.22 eV, r²SCAN+rVV10 and HSE06-D3(BJ) gave no barrier, and CCSD(T) on r²SCAN+rVV10's paths was 67% too low, so all missed our mark. These checks, and any counts of repeated searches, are from calculations in our DFT code, another code. The quickest 26 of 28 steps that were searched afresh in both codes had the same sort of outcome, though in one a search found only a part of the path. Their r²SCAN+rVV10 barriers and other energies differed by a mean 0.018 eV (under 2%), and by at most 0.05 eV but for two reaction energies (0.13 and 0.28 eV), whose searches probably found different products. The other 2 weren't compared. RPBE has no dispersion term, so can put a state that dispersion binds, as it does a large adsorbed molecule, far too high. The methods' agreement is therefore also counted without it. A value “on a cluster” is a hybrid's on the slab, corrected to the named method on a cluster that is cut from it, and so isn't independent of that hybrid's."}], "members": [{"member": "Br", "note": "The etchant first binds elsewhere (Ge50–Br85), so the path starts from there. Its path starts after some of the surface's atoms have changed their bonds, whose barrier wasn't calculated."}, {"member": "CF₃", "note": "No saddle was found. Its own record lists a doubt.", "r²SCAN+rVV10": 0.18, "HSE06-D3(BJ)": 0.18, "rev-vdW-DF2": 0.15, "RPBE": 0.08, "ωB97M-V on a cluster": 0.15}, {"member": "I", "note": "No saddle was found. Its own record lists a doubt. In its adsorbed state the radical is partly bonded to one of the atoms that end the surface.", "r²SCAN+rVV10": 0.43, "HSE06-D3(BJ)": 0.49, "rev-vdW-DF2": 0.46, "RPBE": 0.08}, {"member": "NF₂", "note": "Its own record lists a doubt.", "r²SCAN+rVV10": 0.25, "HSE06-D3(BJ)": 0.33, "rev-vdW-DF2": 0.23, "RPBE": 0.28, "ωB97M-V on a cluster": 0.5}], "agreement": {"margin": 0.03, "all methods but RPBE and ωB97M-V on a cluster": {"on_each_member's_sign": {"agree": 3, "disagree": 0}, "on_each_pair's_order": {"agree": 3, "disagree": 0}}, "all methods": {"on_each_member's_sign": {"agree": 3, "disagree": 0}, "on_each_pair's_order": {"agree": 1, "disagree": 1, "too_close_to_tell": 1}}, "HSE06-D3(BJ) against r²SCAN+rVV10": {"on_each_member's_sign": {"agree": 3, "disagree": 0}, "on_each_pair's_order": {"agree": 3, "disagree": 0}, "mean_difference": 0.0467, "mean_absolute_difference_as_percent_of_the_mean_size": 16.3, "mean_absolute_difference_in_changes_between_members_as_percent_of_their_mean_size": 32.0}, "rev-vdW-DF2 against r²SCAN+rVV10": {"on_each_member's_sign": {"agree": 3, "disagree": 0}, "on_each_pair's_order": {"agree": 3, "disagree": 0}, "mean_difference": -0.00667, "mean_absolute_difference_as_percent_of_the_mean_size": 9.3, "mean_absolute_difference_in_changes_between_members_as_percent_of_their_mean_size": 24.0}, "RPBE against r²SCAN+rVV10": {"on_each_member's_sign": {"agree": 3, "disagree": 0}, "on_each_pair's_order": {"agree": 1, "disagree": 1, "too_close_to_tell": 1}, "mean_difference": -0.14, "mean_absolute_difference_as_percent_of_the_mean_size": 55.8, "mean_absolute_difference_in_changes_between_members_as_percent_of_their_mean_size": 152.0}, "ωB97M-V on a cluster against r²SCAN+rVV10": {"on_each_member's_sign": {"agree": 2, "disagree": 0}, "on_each_pair's_order": {"agree": 1, "disagree": 0}, "mean_difference": 0.11, "mean_absolute_difference_as_percent_of_the_mean_size": 65.1, "mean_absolute_difference_in_changes_between_members_as_percent_of_their_mean_size": 400.0}}}, {"quantity": "the reaction energy, in eV", "methods_and_checks": [{"for": ["Br", "I"], "about": "Plane-wave PAW DFT on slabs in VASP 6.6.1, with no zero-point terms. A learned potential proposed the structures, r²SCAN+rVV10 converged them, and any other method is a single point on those. For five abstractions of H from silanes and germane by H or Br atoms in the gas, whose measured activation energies are 0.03 to 0.22 eV, r²SCAN+rVV10 and HSE06-D3(BJ) gave no barrier, and CCSD(T) on r²SCAN+rVV10's paths was 67% too low, so all missed our mark. These checks, and any counts of repeated searches, are from calculations in our DFT code, another code. The quickest 26 of 28 steps that were searched afresh in both codes had the same sort of outcome, though in one a search found only a part of the path. Their r²SCAN+rVV10 barriers and other energies differed by a mean 0.018 eV (under 2%), and by at most 0.05 eV but for two reaction energies (0.13 and 0.28 eV), whose searches probably found different products. The other 2 weren't compared. RPBE has no dispersion term, so can put a state that dispersion binds, as it does a large adsorbed molecule, far too high. The methods' agreement is therefore also counted without it."}, {"for": ["CF₃", "NF₂"], "about": "Plane-wave PAW DFT on slabs in VASP 6.6.1, with no zero-point terms. A learned potential proposed the structures, r²SCAN+rVV10 converged them, and any other method is a single point on those. For five abstractions of H from silanes and germane by H or Br atoms in the gas, whose measured activation energies are 0.03 to 0.22 eV, r²SCAN+rVV10 and HSE06-D3(BJ) gave no barrier, and CCSD(T) on r²SCAN+rVV10's paths was 67% too low, so all missed our mark. These checks, and any counts of repeated searches, are from calculations in our DFT code, another code. The quickest 26 of 28 steps that were searched afresh in both codes had the same sort of outcome, though in one a search found only a part of the path. Their r²SCAN+rVV10 barriers and other energies differed by a mean 0.018 eV (under 2%), and by at most 0.05 eV but for two reaction energies (0.13 and 0.28 eV), whose searches probably found different products. The other 2 weren't compared. RPBE has no dispersion term, so can put a state that dispersion binds, as it does a large adsorbed molecule, far too high. The methods' agreement is therefore also counted without it. A value “on a cluster” is a hybrid's on the slab, corrected to the named method on a cluster that is cut from it, and so isn't independent of that hybrid's."}], "members": [{"member": "Br", "note": "Its own record lists a doubt. Its path starts after some of the surface's atoms have changed their bonds, whose barrier wasn't calculated.", "r²SCAN+rVV10": -0.85, "HSE06-D3(BJ)": -0.8, "rev-vdW-DF2": -0.94, "RPBE": -0.95}, {"member": "CF₃", "note": "Its own record lists a doubt.", "r²SCAN+rVV10": -1.47, "HSE06-D3(BJ)": -1.54, "rev-vdW-DF2": -1.63, "RPBE": -1.61, "ωB97M-V on a cluster": -1.64}, {"member": "I", "note": "Its own record lists a doubt.", "r²SCAN+rVV10": -0.26, "HSE06-D3(BJ)": -0.25, "rev-vdW-DF2": -0.39, "RPBE": -0.39}, {"member": "NF₂", "note": "Its own record lists a doubt.", "r²SCAN+rVV10": -0.08, "HSE06-D3(BJ)": -0.16, "rev-vdW-DF2": -0.27, "RPBE": -0.25, "ωB97M-V on a cluster": -0.22}], "agreement": {"margin": 0.03, "all methods but RPBE and ωB97M-V on a cluster": {"on_each_member's_sign": {"agree": 4, "disagree": 0}, "on_each_pair's_order": {"agree": 6, "disagree": 0}}, "all methods": {"on_each_member's_sign": {"agree": 4, "disagree": 0}, "on_each_pair's_order": {"agree": 6, "disagree": 0}}, "HSE06-D3(BJ) against r²SCAN+rVV10": {"on_each_member's_sign": {"agree": 4, "disagree": 0}, "on_each_pair's_order": {"agree": 6, "disagree": 0}, "mean_difference": -0.0225, "mean_absolute_difference_as_percent_of_the_mean_size": 7.9, "mean_absolute_difference_in_changes_between_members_as_percent_of_their_mean_size": 9.9}, "rev-vdW-DF2 against r²SCAN+rVV10": {"on_each_member's_sign": {"agree": 4, "disagree": 0}, "on_each_pair's_order": {"agree": 6, "disagree": 0}, "mean_difference": -0.142, "mean_absolute_difference_as_percent_of_the_mean_size": 21.4, "mean_absolute_difference_in_changes_between_members_as_percent_of_their_mean_size": 6.9}, "RPBE against r²SCAN+rVV10": {"on_each_member's_sign": {"agree": 4, "disagree": 0}, "on_each_pair's_order": {"agree": 6, "disagree": 0}, "mean_difference": -0.135, "mean_absolute_difference_as_percent_of_the_mean_size": 20.3, "mean_absolute_difference_in_changes_between_members_as_percent_of_their_mean_size": 4.6}, "ωB97M-V on a cluster against r²SCAN+rVV10": {"on_each_member's_sign": {"agree": 2, "disagree": 0}, "on_each_pair's_order": {"agree": 1, "disagree": 0}, "mean_difference": -0.155, "mean_absolute_difference_as_percent_of_the_mean_size": 20.0, "mean_absolute_difference_in_changes_between_members_as_percent_of_their_mean_size": 2.2}}}, {"quantity": "the adsorption energy, in eV", "methods_and_checks": [{"for": ["CF₃", "NF₂"], "about": "Plane-wave PAW DFT on slabs in VASP 6.6.1, with no zero-point terms. A learned potential proposed the structures, r²SCAN+rVV10 converged them, and any other method is a single point on those. For five abstractions of H from silanes and germane by H or Br atoms in the gas, whose measured activation energies are 0.03 to 0.22 eV, r²SCAN+rVV10 and HSE06-D3(BJ) gave no barrier, and CCSD(T) on r²SCAN+rVV10's paths was 67% too low, so all missed our mark. These checks, and any counts of repeated searches, are from calculations in our DFT code, another code. The quickest 26 of 28 steps that were searched afresh in both codes had the same sort of outcome, though in one a search found only a part of the path. Their r²SCAN+rVV10 barriers and other energies differed by a mean 0.018 eV (under 2%), and by at most 0.05 eV but for two reaction energies (0.13 and 0.28 eV), whose searches probably found different products. The other 2 weren't compared. RPBE has no dispersion term, so can put a state that dispersion binds, as it does a large adsorbed molecule, far too high. The methods' agreement is therefore also counted without it. A value “on a cluster” is a hybrid's on the slab, corrected to the named method on a cluster that is cut from it, and so isn't independent of that hybrid's."}, {"for": ["I"], "about": "Plane-wave PAW DFT on slabs in VASP 6.6.1, with no zero-point terms. A learned potential proposed the structures, r²SCAN+rVV10 converged them, and any other method is a single point on those. For five abstractions of H from silanes and germane by H or Br atoms in the gas, whose measured activation energies are 0.03 to 0.22 eV, r²SCAN+rVV10 and HSE06-D3(BJ) gave no barrier, and CCSD(T) on r²SCAN+rVV10's paths was 67% too low, so all missed our mark. These checks, and any counts of repeated searches, are from calculations in our DFT code, another code. The quickest 26 of 28 steps that were searched afresh in both codes had the same sort of outcome, though in one a search found only a part of the path. Their r²SCAN+rVV10 barriers and other energies differed by a mean 0.018 eV (under 2%), and by at most 0.05 eV but for two reaction energies (0.13 and 0.28 eV), whose searches probably found different products. The other 2 weren't compared. RPBE has no dispersion term, so can put a state that dispersion binds, as it does a large adsorbed molecule, far too high. The methods' agreement is therefore also counted without it."}], "members": [{"member": "CF₃", "note": "Its own record lists a doubt.", "r²SCAN+rVV10": -0.18, "HSE06-D3(BJ)": -0.15, "rev-vdW-DF2": -0.17, "RPBE": 0.08, "ωB97M-V on a cluster": -0.14}, {"member": "I", "note": "Its own record lists a doubt. In its adsorbed state the radical is partly bonded to one of the atoms that end the surface.", "r²SCAN+rVV10": -0.69, "HSE06-D3(BJ)": -0.74, "rev-vdW-DF2": -0.85, "RPBE": -0.48}, {"member": "NF₂", "note": "Its own record lists a doubt.", "r²SCAN+rVV10": -0.13, "HSE06-D3(BJ)": -0.09, "rev-vdW-DF2": -0.12, "RPBE": 0.07, "ωB97M-V on a cluster": -0.11}], "agreement": {"margin": 0.03, "all methods but RPBE and ωB97M-V on a cluster": {"on_each_member's_sign": {"agree": 3, "disagree": 0}, "on_each_pair's_order": {"agree": 3, "disagree": 0}}, "all methods": {"on_each_member's_sign": {"agree": 1, "disagree": 2}, "on_each_pair's_order": {"agree": 2, "disagree": 0, "too_close_to_tell": 1}}, "HSE06-D3(BJ) against r²SCAN+rVV10": {"on_each_member's_sign": {"agree": 3, "disagree": 0}, "on_each_pair's_order": {"agree": 3, "disagree": 0}, "mean_difference": 0.00667, "mean_absolute_difference_as_percent_of_the_mean_size": 12.0, "mean_absolute_difference_in_changes_between_members_as_percent_of_their_mean_size": 16.1}, "rev-vdW-DF2 against r²SCAN+rVV10": {"on_each_member's_sign": {"agree": 3, "disagree": 0}, "on_each_pair's_order": {"agree": 3, "disagree": 0}, "mean_difference": -0.0467, "mean_absolute_difference_as_percent_of_the_mean_size": 18.0, "mean_absolute_difference_in_changes_between_members_as_percent_of_their_mean_size": 30.4}, "RPBE against r²SCAN+rVV10": {"on_each_member's_sign": {"agree": 1, "disagree": 2}, "on_each_pair's_order": {"agree": 2, "disagree": 0, "too_close_to_tell": 1}, "mean_difference": 0.223, "mean_absolute_difference_as_percent_of_the_mean_size": 67.0, "mean_absolute_difference_in_changes_between_members_as_percent_of_their_mean_size": 10.7}, "ωB97M-V on a cluster against r²SCAN+rVV10": {"on_each_member's_sign": {"agree": 2, "disagree": 0}, "on_each_pair's_order": {"agree": 0, "disagree": 0, "too_close_to_tell": 1}, "mean_difference": 0.03, "mean_absolute_difference_as_percent_of_the_mean_size": 19.4, "mean_absolute_difference_in_changes_between_members_as_percent_of_their_mean_size": 40.0}}}]}